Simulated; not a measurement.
{"formula": "C12H20N2O2", "space_group": "P-1", "property": "refractive index and optical absorption", "method": {"name": "r²SCAN+rVV10 by independent particles, moved to HSE06's gap, without excitons, local fields, phonons or spin–orbit coupling", "program": "dft", "known_error": "In our tests on three crystals of molecules or rare-gas atoms the refractive index was 6 to 9% too high, partly because their relaxed cells are denser than the measured ones."}, "notes": ["Local fields, which are strong in a molecule or a molecular ion, would lower the index most along its bonds, and can halve the birefringence, though they hardly changed a carbonate's.", "The onsets rest on HSE06's gap, which is too narrow in such crystals, and leave out excitons, which lower a real edge and so take back much of that error, or reverse it. In our two tests, that gap lay 0.3 and 0.4 eV above the measured edge of absorption.", "Coordinates of k are in the reciprocal axes of the conventional cell.", "The remaining notes are on the crystal's structure and ground state.", "In a crystal of molecules, the gap in r²SCAN+rVV10 was typically 35 to 45% narrower than by G₀W₀ in our tests."], "values": {"refractive_index_at_long_wavelengths": 1.68, "electronic_permittivity": 2.84, "refractive_index_at_589_nm": 1.74, "refractive_index_at_589_nm_by_polarisation": {"at 51° from a": 1.55, "at 43° from b": 1.67, "at 40° from a": 1.97}, "birefringence_at_long_wavelengths": 0.324, "birefringence_at_589_nm": 0.416, "abbe_number": 13, "onset_of_direct_absorption_at_1_per_μm_eV": 3.02, "onset_above_band_gap_eV": 0.03, "onset_of_direct_absorption_at_10_per_μm_eV": 3.21, "direct_absorption_at_589_nm_per_μm": 0, "efficiency_of_an_ideal_solar_cell_0.5_μm_thick_by_direct_absorption_percent": 4.3}, "structure": {"cell": {"a": 4.804, "b": 9.708, "c": 12.911, "alpha": 97.16, "beta": 92.05, "gamma": 102.58}, "sites": [["C", "2i", 0.0122, 0.0885, 0.1762], ["C", "2i", 0.0228, 0.7932, 0.7396], ["C", "2i", 0.1928, 0.2085, 0.5954], ["C", "2i", 0.236, 0.1446, 0.102], ["C", "2i", 0.2402, 0.8434, 0.6622], ["C", "2i", 0.2463, 0.7168, 0.0668], ["C", "2i", 0.3054, 0.4295, 0.7324], ["C", "2i", 0.3258, 0.1578, 0.5044], ["C", "2i", 0.4215, 0.6144, 0.4238], ["C", "2i", 0.4427, 0.7376, 0.5096], ["C", "2i", 0.4578, 0.7202, 0.1582], ["C", "2i", 0.4781, 0.5712, 0.1783], ["H", "2i", 0.071, 0.0022, 0.2131], ["H", "2i", 0.0331, 0.6565, 0.0799], ["H", "2i", 0.0839, 0.7074, 0.7767], ["H", "2i", 0.0869, 0.6389, 0.5714], ["H", "2i", 0.0892, 0.3807, 0.7508], ["H", "2i", 0.1777, 0.2299, 0.0642], ["H", "2i", 0.1831, 0.2547, 0.3034], ["H", "2i", 0.1936, 0.9579, 0.8675], ["H", "2i", 0.1848, 0.9315, 0.6269], ["H", "2i", 0.2634, 0.0617, 0.0404], ["H", "2i", 0.2279, 0.824, 0.0551], ["H", "2i", 0.2491, 0.0544, 0.4586], ["H", "2i", 0.2681, 0.5105, 0.1949], ["H", "2i", 0.31, 0.5383, 0.7177], ["H", "2i", 0.3111, 0.6666, -0.0062], ["H", "2i", 0.3302, 0.2193, 0.8566], ["H", "2i", 0.4439, 0.1887, 0.1442], ["H", "2i", 0.3926, 0.7771, 0.2286], ["H", "2i", 0.4547, 0.8837, 0.7009], ["H", "2i", 0.4603, 0.4869, 0.8925], ["O", "2i", -0.0187, 0.1526, 0.6374], ["O", "2i", 0.2391, 0.5033, 0.4103], ["N", "2i", 0.25, 0.7272, 0.5806], ["N", "2i", 0.3554, 0.3483, 0.6358]], "relaxed_in": "r²SCAN+rVV10", "starting_structure": "a measured one from the Crystallography Open Database"}, "ground_state": {"method": "r²SCAN+rVV10", "program": "dft", "energy_above_hull_meV_per_atom": 108, "magnetic_order": "none"}, "notes_on_the_results": {"notes": ["Every transition is moved up by 0.82 eV, which makes the least direct gap 3.02 eV, as in HSE06. The band gap in HSE06 is 2.99 eV, and without phonons nothing is absorbed between the two.", "The transition across r²SCAN+rVV10's least direct gap, at the zone-boundary point k = (0.5, −0.5, 0.5), is weak: its Kane energy 2|p|²/m is 0.39 eV, as a mean over polarisations. The first transition at that point whose mean Kane energy is 1 eV or more lies 1.79 eV higher.", "Some polarisation reaches 1 per μm at 3.02 eV, and each has done so by 5.40 eV. But they don't all reach it at once until 5.90 eV.", "Up to 10 eV, the mean ε₂, smoothed by 0.1 eV, has peaks of 1.2 at 3.4 eV, 2.4 at 4.9 eV and 0.99 at 7.1 eV.", "Sunlight (AM1.5G) offers 1.9 mA/cm² above the band gap of 2.99 eV, of which a film 500 nm thick on a mirror, with no reflection at its front, absorbs 1.7. With only the radiative loss of a perfect absorber with that gap, a film's efficiency would be 4.3%.", "The remaining notes are on the crystal's structure and ground state.", "Its volume ends 7% smaller than in the measured structure from which it began. The calculation leaves out thermal and zero-point expansion."]}, "run_times": {"this_property": ["HSE06 single point with band energies (72 atoms, 20 k-points, bands at 6 k-points): 40 s on 32 vCPUs (Intel Xeon).", "r²SCAN+rVV10 single point with independent-particle optics (72 atoms, 36 k-points, 18-point k-mesh for the optics, 245 bands, k·p interpolation between the k-points): 81 s on 16 vCPUs (Intel Xeon).", "r²SCAN+rVV10 single point with independent-particle optics (72 atoms, 36 k-points, 1 k-point for the optics, 90 empty bands): 31 s on 16 vCPUs (Intel Xeon).", "Together these used 51 vCPU-minutes."]}}